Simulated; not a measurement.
{"formula": "Ti3O3N2", "space_group": "Cmcm", "property": "point defect", "of": {"defect": "Tm on Ti's site", "site": ["Ti", "4c", 0, 0.1992, 0.25]}, "method": {"name": "r²SCAN supercell at one k-point, searched from several starting structures in PBEsol, corrected for its size, and set against HSE06's band edges, with the 4f electrons of Tm held in the core, as many as Tm³⁺ has", "program": "VASP 6.6.1, with our DFT code for the band edges and the permittivity, and pydefect 0.10.1 for the correction", "known_error": "This sort of defect wasn't checked systematically, but donors' levels deeper than 0.1 eV were 0.4 eV from measured ones on average, and anion vacancies' 0.6 eV; any level at which the 4f shell of Tm gains or loses an electron is missing, and so is any charge that needs one; formation energies were 0.5 eV off for Schottky and Frenkel pairs, nearly all in halides, and a like calculation of neutral oxygen vacancies was 0.8 eV off."}, "notes": ["Charges from +1 to −1 were calculated, in a supercell of 80 atoms whose images lie 9.7 Å apart. There, at one mean-value k-point, away from Γ, VASP relaxed nine defect structures with PBEsol, and then, with r²SCAN, the best at each charge that the defect held. A relaxation stops, often at its first step in the second functional, once it is predicted to gain under 4 meV more in the first or 8 meV in the second, and that gain is counted. One that runs out of steps may have up to 50 meV left. The size correction (after Kumagai and Oba) uses a static permittivity of 22 to 58 by axis. Of two sites it is on the one that is lowest at a charge of −1, by 0.39 eV in PBEsol. Its other charges were started only there, and on another site its levels may differ.", "The 4f electrons of Tm are held in the core, so any band edge, level or trapping that they would bring is left out.", "Only the nearest neighbours are listed, so longer bonds may be left out. In such a compound of Ti, HSE06's gap may be too wide as well as too narrow, and the levels' depths err with it. The edges' error also passes into the formation energies of charged states, and of those with a shallow or localised carrier.", "The remaining notes are on the crystal's structure and ground state.", "The gap in r²SCAN is typically 20 to 30% too narrow, by our tests."], "caution": "Some of these results are doubtful; see the notes after them.", "values": {"host_band_gap_eV": 2.73, "stable_charges": [0, -1], "transition_levels": [{"charges": "0/-1", "above_valence_band_eV": 0.01, "below_conduction_band_eV": 2.72, "kind": "shallow acceptor"}], "formation_energy_with_fermi_level_at_valence_band_top_eV": {"0": 3.54, "-1": 3.54}, "formation_energy_with_fermi_level_in_mid_gap_eV": 2.18, "growth_for_these_energies": {"chemical_potentials_from_elements_at_0_K_eV": {"Tm": -5.88, "Ti": -3.98}, "in_equilibrium_with": ["the phases into which the crystal would decompose, in its place", "solid Ti₈N₉ from our own calculations", "solid TiO₂ from the Materials Project", "solid Tm₂Ti₂O₇ from the Materials Project"]}}, "structure": {"cell": {"a": 3.814, "b": 9.749, "c": 9.833}, "sites": [["Ti", "4c", 0, 0.1992, 0.25], ["Ti", "8f", 0, 0.1433, 0.5528], ["O", "4c", 0, 0.7511, 0.25], ["O", "8f", 0, 0.0449, 0.118], ["N", "8f", 0, 0.3071, 0.0772]], "relaxed_in": "r²SCAN", "starting_structure": "a calculated one from the Materials Project"}, "ground_state": {"method": "r²SCAN", "program": "our DFT code", "energy_above_hull_meV_per_atom": 14, "magnetic_order": "none"}, "notes_on_the_results": {"notes": ["Aligned by the mean electrostatic potential, HSE06's valence-band top lies 0.39 eV below r²SCAN's, and its conduction-band bottom 0.50 eV above r²SCAN's, whose gap is 1.85 eV with the supercell's settings. Unless it is said below, a deep level stays put while those edges move, so its depth changes by that edge's shift.", "The level (0/−1) is shallow: no deeper state of its hole was found by a search that began in PBEsol, and a hydrogen-like model with a calculated band mass of 0.84 free-electron masses binds it by under 0.01 eV.", "At a charge of −1, it has 4 O at 2.09 to 2.14 Å and 2 N at 2.23 Å, where Ti had 4 O at 1.98 Å and 2 N at 2.00 Å.", "By these energies the crystal can't form from N₂ and O₂ at 1000 K and 1 bar (−1.03 eV for N and −1.10 eV for O), so, of the growths that its competing phases allow, the one that needs the least of those gases is taken, whether or not it is the best. These energies put the crystal 13 meV per atom above its competing phases of other formulas, which is within the functional's error, so it is taken as level with them, which narrows the chemical potentials' range or fixes them.", "With the Fermi level at the valence-band top, the formation energy is 6.14 eV at a charge of +1. By these runs that charge is never stable, and in a larger cell the defect may not keep it.", "Another form of this crystal is 4 meV per atom lower, so this one may be unstable to a distortion that this supercell can't hold."]}, "run_times": {"this_property": ["Our DFT code, r²SCAN single point (16 atoms, 48 k-points): 15 s on 4 vCPUs (Intel Xeon).", "Our DFT code, HSE06 single point with band energies (16 atoms, 81 k-points, bands at 3 k-points): 98 s on 16 vCPUs (AMD EPYC).", "Our DFT code, r²SCAN single point with band energies (16 atoms, 108 k-points, bands at 4 k-points): 11 s on 4 vCPUs (AMD EPYC).", "Our DFT code, r²SCAN DFPT Γ-point phonons, permittivity and Born charges with their ground state (16 atoms, 80 k-points, further k-points of its own for the field's response): 36 s on 16 vCPUs (AMD EPYC).", "pydefect, finite-size charge corrections, 11 runs: 2 to 3 s each on 4 vCPUs, summing to 28 s.", "Its runs, timed or not, include those on the perfect crystal, and any on an element, but not those behind its hull of competing phases."]}}